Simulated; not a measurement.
{"formula": "HgZnSe2", "space_group": "P-4m2", "property": "Seebeck coefficient against doping and temperature", "of": {"carriers": "holes"}, "method": {"name": "Boltzmann equation at a constant relaxation time, on r²SCAN's bands with spin–orbit coupling and without rVV10", "program": "The DFT code and BoltzTraP2 26.3.1", "known_error": "In our tests on 18 doped crystals with gaps under 1 eV in r²SCAN, it missed 76 measured coefficients by 24 μV/K in the median, and nine in ten by under 100."}, "notes": ["BoltzTraP2 interpolated the bands from 145 k-points that symmetry leaves distinct, and misses further points near the edges by about 1 meV.", "The undoped values hang on the gap, and the coefficient above all on the assumption that electrons and holes have the same relaxation time. At 300 K they hold only for a perfect crystal, since a real one's defects can outnumber so few carriers.", "Each mass is that of one parabolic band with as many holes and the same conductivity or Seebeck coefficient. Those are of the holes alone, and count the undoped crystal's own among them.", "The values without an axis are for grains of all orientations side by side.", "While one sign of carrier conducts, the coefficient depends on how the relaxation time changes with energy, and not on its length. The second set of values has scattering in proportion to the density of states, which in doped crystals missed measurements by more, nearly always falling short, and sometimes had the wrong sign.", "Doping only moves the Fermi level in the static crystal's bands, which is crude at 10²¹ per cm³. Phonon drag and polarons are left out, and whether the crystal can be so doped or so heated isn't calculated."], "caution": "Some of these results are doubtful; see the notes after them.", "structure": {"cell": {"a": 4.135, "c": 5.965}, "sites": [["Hg", "1a", 0, 0, 0], ["Zn", "1c", 0.5, 0.5, 0.5], ["Se", "2g", 0, 0.5, 0.2772]], "relaxed_in": "r²SCAN+rVV10", "starting_structure": "a calculated one from the Open Quantum Materials Database"}, "values": {"net_doping_per_cm3": [1e+18, 1e+19, 1e+20, 1e+21], "seebeck_coefficient_microvolt_per_K": {"300 K": [411, 246, 127, 42], "600 K": [129, 375, 210, 85], "900 K": [-125, 258, 270, 126]}, "seebeck_coefficient_with_scattering_by_density_of_states_microvolt_per_K": {"300 K": [244, 80, 58, 8], "600 K": [-321, 20, 98, 26], "900 K": [-175, -251, 36, 46]}, "seebeck_coefficient_by_axis_microvolt_per_K": {"a": {"300 K": [397, 235, 126, 39], "600 K": [119, 369, 207, 81], "900 K": [-128, 248, 266, 123]}, "c": {"300 K": [464, 281, 129, 50], "600 K": [156, 390, 216, 95], "900 K": [-118, 281, 279, 132]}}, "conductivity_over_relaxation_time_1e18_per_ohm_m_s": {"300 K": [0.053, 0.46, 3.8, 32], "600 K": [0.077, 0.39, 3.7, 32], "900 K": [0.53, 0.49, 3.5, 30]}, "conductivity_over_relaxation_time_by_axis_1e18_per_ohm_m_s": {"a": {"300 K": [0.063, 0.52, 4.0, 34], "600 K": [0.085, 0.43, 3.9, 32], "900 K": [0.58, 0.52, 3.7, 31]}, "c": {"300 K": [0.034, 0.34, 3.3, 30], "600 K": [0.061, 0.33, 3.2, 30], "900 K": [0.42, 0.41, 3.1, 29]}}, "undoped_seebeck_coefficient_microvolt_per_K": {"300 K": -442, "600 K": -228, "900 K": -156}, "undoped_seebeck_coefficient_with_scattering_by_density_of_states_microvolt_per_K": {"300 K": -511, "600 K": -242, "900 K": -157}, "undoped_seebeck_coefficient_by_axis_microvolt_per_K": {"a": {"300 K": -437, "600 K": -229, "900 K": -156}, "c": {"300 K": -457, "600 K": -226, "900 K": -154}}, "undoped_conductivity_over_relaxation_time_1e18_per_ohm_m_s": {"300 K": 0.0021, "600 K": 0.13, "900 K": 0.62}, "undoped_conductivity_over_relaxation_time_by_axis_1e18_per_ohm_m_s": {"a": {"300 K": 0.0024, "600 K": 0.15, "900 K": 0.69}, "c": {"300 K": 0.0015, "600 K": 0.099, "900 K": 0.5}}, "undoped_carriers_of_each_sign_per_cm3": {"300 K": 3600000000000000.0, "600 K": 2.9e+17, "900 K": 1.8e+18}, "fermi_level_below_the_valence_band_top_eV": {"300 K": [-0.05, 0.02, 0.11, 0.33], "600 K": [-0.18, -0.06, 0.08, 0.32], "900 K": [-0.28, -0.17, 0.02, 0.29]}, "conductivity_mass_in_electron_masses": {"300 K": [0.53, 0.61, 0.75, 0.87], "600 K": [0.71, 0.72, 0.77, 0.89], "900 K": [0.79, 0.79, 0.81, 0.92]}, "seebeck_mass_in_electron_masses": {"300 K": [0.53, 0.66, 1.0, 1.4], "600 K": [0.96, 0.99, 1.1, 1.5], "900 K": [1.2, 1.2, 1.3, 1.6]}, "highest_power_factor_over_relaxation_time_1e10_W_per_m_K2_s": {"300 K": 6.5, "600 K": 23, "900 K": 48}, "doping_at_that_power_factor_per_cm3": {"300 K": 2e+20, "600 K": 1e+21, "900 K": 1e+21}, "seebeck_coefficient_at_that_power_factor_microvolt_per_K": {"300 K": 95, "600 K": 85, "900 K": 126}, "with_a_coefficient_of_at_least_100_microvolt_per_K": {"highest_power_factor_over_relaxation_time_1e10_W_per_m_K2_s": {"300 K": 6.5, "600 K": 22}, "doping_at_that_power_factor_per_cm3": {"300 K": 2e+20, "600 K": 7e+20}, "seebeck_coefficient_at_that_power_factor_microvolt_per_K": {"300 K": 100, "600 K": 101}}, "gap_of_these_bands_eV": 0.3}, "ground_state": {"method": "r²SCAN+rVV10", "program": "dft", "energy_above_hull_meV_per_atom": 27, "magnetic_order": "none"}, "notes_on_the_results": {"notes": ["The undoped crystal's own electrons and holes change the coefficient by 10 μV/K or more up to 10¹⁸ per cm³ at 600 K and up to 10¹⁹ at 900 K, and the second set's often at heavier doping and lower temperature too. Those values, of which some even have their sign reversed, hang on the gap, and on giving electrons and holes the same relaxation time. r²SCAN usually makes a gap too narrow. HSE06 gives these bands a gap of 0.79 eV.", "The bands have a gap of 0.30 eV, against a gap of 0.40 eV without spin–orbit coupling.", "Within 0.3 eV of their top, the valence bands have maxima at Γ (one valley) and at Γ (one valley, 0.11 eV lower).", "The highest power factor is sought among the dopings of 10¹⁷ to 10²¹ per cm³ that give the coefficient the carriers' own sign, and leave the Fermi level within 0.5 eV of the gap. At 600 and 900 K it is still rising at one of those limits. At 300 and 600 K its coefficient is under 100 μV/K in size, so the carriers' own conduction of heat would leave a poor thermoelectric.", "The remaining notes are on the crystal's structure and ground state.", "Another structure of this formula, one from Alexandria in space group I-42d, lies 11 meV per atom below the crystal.", "In r²SCAN+rVV10, a gap as narrow as this crystal's is often half the real one, or less."]}, "run_times": {"this_property": ["r²SCAN single point, 2 runs (4 atoms): 8 s (96 k-points) and 8 s (392 k-points) on 4 vCPUs (AMD EPYC).", "r²SCAN single point with band energies, 3 runs (4 atoms, 216 k-points): from 6 s (bands at 3 k-points) to 12 s (bands at 138 k-points) on 4 vCPUs (AMD EPYC), summing to 25 s.", "r²SCAN+SOC single point with band energies, 4 runs (4 atoms, 245 k-points): from 36 s (bands at 19 k-points) to 54 s (bands at 46 k-points) on 4 vCPUs (Intel Xeon), summing to 3.0 min.", "BoltzTraP2, band interpolation and Boltzmann transport (4 atoms, 8 bands, 145 irreducible k-points): 12 s on 4 vCPUs (AMD EPYC).", "BoltzTraP2, band interpolation and search for valleys (4 atoms, 8 bands, 145 irreducible k-points): 12 s on 4 vCPUs (AMD EPYC).", "Together these used 16 vCPU-minutes."]}}